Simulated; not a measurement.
{"formula": "CaHAsO4·2H2O", "space_group": "Cc", "property": "Pockels effect", "method": {"name": "r²SCAN perturbation theory for χ⁽²⁾, the Raman tensors and the Born charges, and r²SCAN+rVV10 finite displacements for the vibrations at Γ, in a clamped cell at 0 K and at low optical frequency", "program": "The DFT code, with our own scripts for combining those by Veithen, Gonze and Ghosez's formula", "known_error": "In our tests on ten bulk crystals with gaps over 1.5 eV in r²SCAN, a main entry was typically 16% from the measured one and 0.6 to 1.3 times it, but three or four times off against films of AlN and GaN, and other entries were rougher."}, "notes": ["r is in Voigt's notation, with x along a, y along b and z normal to both. Symmetry gives the entries that aren't listed, and all change sign in the inverted crystal.", "Each largest value is over all polarisations of the light and directions of the field. The field's sense, which isn't given, is the one that makes r positive, and its parts' signs follow that.", "A field E changes the refractive index n by −n³rE/2.", "The groups that contain hydrogen are held in one orientation here. In a real crystal such groups often turn or are disordered, which can average their share of the effect away.", "The electrons' and the ions' parts are given for the six largest entries only.", "The remaining notes are on the crystal's structure and ground state.", "The gap in r²SCAN+rVV10 is typically 20 to 30% too narrow, by our tests."], "caution": "The crystal's structure or ground state is in some doubt; see the notes after the results.", "structure": {"cell": {"a": 6.506, "b": 15.32, "c": 5.922, "beta": 121.09}, "sites": [["Ca", "4a", 0, 0.1714, 0], ["H", "4a", 0.0929, 0.4337, 0.1073], ["H", "4a", 0.2487, 0.0095, 0.3468], ["H", "4a", 0.2353, 0.085, 0.5176], ["H", "4a", 0.2625, 0.4899, 0.7695], ["H", "4a", 0.2982, 0.3344, 0.9051], ["As", "4a", 0.4806, 0.1753, 0.9844], ["O", "4a", 0.0878, 0.2792, 0.3113], ["O", "4a", 0.2363, 0.374, 0.7485], ["O", "4a", 0.2505, 0.0737, 0.3628], ["O", "4a", 0.2514, 0.4466, 0.2585], ["O", "4a", 0.2633, 0.1012, 0.8289], ["O", "4a", 0.374, 0.2494, 0.109]], "relaxed_in": "r²SCAN+rVV10", "starting_structure": "a measured one from the Crystallography Open Database"}, "values": {"largest_r_pm_per_V": 1.53, "largest_n3r_pm_per_V": 6.34, "largest_n3r_over_the_permittivity_along_the_field_pm_per_V": 1.03, "of_the_largest_r": {"light_polarised": "at θ = 3° from z and φ = 0° from x", "field": "at θ = 15° from z and φ = 180° from x", "electrons_part_pm_per_V": 0.44, "ions_part_pm_per_V": 1.09, "clamped_permittivity_along_the_field": 6.42, "vibrations_that_give_most": [{"frequency_cm-1": 375, "part_pm_per_V": 0.59, "kinetic_energy": "79% on O and 13% on As"}]}, "of_the_largest_n3r_over_the_permittivity": {"light_polarised": "at θ = 2° from z and φ = 180° from x", "field": "along z", "refractive_index": 1.605, "r_pm_per_V": 1.5, "electrons_part_pm_per_V": 0.45, "ions_part_pm_per_V": 1.05, "clamped_permittivity_along_the_field": 6.05, "vibrations_that_give_most": [{"frequency_cm-1": 375, "part_pm_per_V": 0.62, "kinetic_energy": "79% on O and 13% on As"}, {"frequency_cm-1": 690, "part_pm_per_V": -0.29, "kinetic_energy": "77% on O and 13% on As"}]}, "r_pm_per_V": {"r33": -1.5, "r13": 0.84, "r51": 0.76, "r42": -0.64, "r62": -0.38, "r31": 0.3, "r11": 0.27, "r23": -0.25, "r21": -0.18, "r53": 0.06}, "electrons_parts_pm_per_V": {"r33": -0.46, "r13": 0.31, "r51": 0.32, "r42": -0.22, "r62": 0.07, "r31": -0.04}, "ions_parts_pm_per_V": {"r33": -1.04, "r13": 0.52, "r51": 0.45, "r42": -0.41, "r62": -0.44, "r31": 0.33}, "refractive_indices_for_light_polarised": {"at θ = 6° from z and φ = 0° from x": 1.605, "at θ = 84° from z and φ = 180° from x": 1.62, "along b": 1.621}}, "measured": ["Measured: refractive index 1.589 (pharmacolite, monoclinic, at 589 nm).", "Measured: refractive index 1.589 (pharmacolite, at 589 nm, single listed value)."], "ground_state": {"method": "r²SCAN+rVV10", "program": "dft", "energy_above_hull_meV_per_atom": 1, "magnetic_order": "none"}, "notes_on_the_results": {"notes": ["The electrons' response keeps r²SCAN's own gap, which is about 5.1 eV on its k-mesh, though a mesh can miss the band edges. The cell is clamped, as above its acoustic resonances, so the part that a piezoelectric strain adds is left out.", "The product n³r is largest for about the same light and field as r.", "The remaining notes are on the crystal's structure and ground state.", "Learned potentials relaxed some other structures of this formula and put them higher, and DFT didn't calculate them, so one may still be lower."]}, "run_times": {"this_property": ["r²SCAN DFPT Raman tensors and χ⁽²⁾ with their ground state (26 atoms, 3×3×3 k-mesh, 4×4×4 k-mesh for the density and further k-points of its own for the field's response): 54 s on 16 vCPUs (AMD EPYC).", "r²SCAN+rVV10 finite-difference Γ-point phonons with their ground state (26 atoms, 40 k-points): 3.3 min on 16 vCPUs (AMD EPYC).", "r²SCAN DFPT permittivity and Born charges with their ground state (26 atoms, 40 k-points, further k-points of its own for the field's response): 18 s on 16 vCPUs (AMD EPYC).", "Together these used 72 vCPU-minutes."]}}